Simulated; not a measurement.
{"material": "amorphous SiO₂/largely crystalline HfO₂ with an oxide layer of Pb", "family": "dipole layers between amorphous silica and largely crystalline hafnia", "design": {"dopant": "Pb", "codopant": null, "share": 50}, "added_cations_1e14_per_cm2": {"Pb": 7.26}, "method": "Learned potentials made this structure. NEP89 quenched the two films, and PET-MAD relaxed them, and then, with every mass set to 25 u, melted the middle of the stack at 5000 K, held it at 3200 K for 4.5 ps, cooled it to 1400 K in 9 ps and then to 100 K, and relaxed it. r²SCAN at 500 eV (PAW, Γ point, dipole correction) then relaxed it for up to 12 steps, towards 0.12 eV/Å. Atoms tagged 0 stayed where the potentials put them, and those tagged 2 moved as one body. The undoped stacks' and crystalline oxides' values were calculated beforehand in the DFT code, with the same PAW files. A threshold shift is the vacuum step of a blank, which is the same stack with a layer of HfO₂, less this stack's.", "check_against_measurements": "This method missed its check: for six elements, differences between mean shifts were 0.32 V off, where 0.25 was allowed and predicting no change gives 0.44. That supports a large change's direction, and not its size. The other quantities are unchecked. No measured shift was compared for Pb.", "limits": "There is no silicon channel, gate metal or fixed charge, and the layer was put at the interface by hand. The potentials have no explicit long-range electrostatics. PET-MAD's energies favour large dipoles more than r²SCAN's do, so it probably exaggerates differences between layers. The slab's free faces can set its gap. The melt's height is fixed by an assumed volume for each oxide, which the added thickness mostly repeats.", "note": "This is one small glass. Its step scatters from glass to glass by 0.6 to 1.2 V, depending on the layer, so only the mean of many is a prediction. A state's shares are as the DFT code divides it among the atoms, and another division would give other shares.", "zero_of_the_shifts": "The blank only adds HfO₂ to HfO₂, which should shift nothing, yet its vacuum step lies 0.26 ± 0.05 V from that of the stack with no layer, for an unknown cause. So the zero of these shifts is unsure by about that much, and those from the blank were mostly more negative than the measured ones.", "threshold_shift_of_all_cells_V": {"mean": -0.876, "standard_error": 0.071, "cells": 128, "mean_from_the_stack_with_no_layer": -0.611}, "r2SCAN": {"vacuum_step_hafnia_less_silica_eV": -1.003, "slab_gap_eV": 3.442, "highest_filled_state_shares": {"O": 0.73, "Si": 0.01, "Hf": 0.03, "Pb": 0.23}, "lowest_empty_state_shares": {"O": 0.41, "Si": 0.0, "Hf": 0.1, "Pb": 0.49}, "threshold_shift_V": -0.852, "largest_force_left_eV_per_angstrom": 0.08, "dopants": {"Pb": {"effective_coordination_number": 3.06, "oxygen_bond_angstrom": 2.321, "share_of_its_oxygens_on_Si": 0.52, "share_of_its_oxygens_on_Hf": 0.52}}, "Si_O_Si_bridges": 42, "oxygens_on_one_Si": 12, "O_O_bonds": 0}, "structure_from_the_learned_potentials": {"cell_angstrom": [10.5, 10.5, 30.0], "elements": "O O O O O O O O O O Si O O Si O Si O Si Si Si O O Si O Si Si O O O O O O O O O Si Si Si Si O O O O Si Si Si Si O O O O O O Si O Si Si Si O Si Si O O O Si O O O O O O O Hf O O Hf O O O Hf Hf O Hf O Hf Hf Hf Hf O Hf O O Hf O O O Hf Hf Hf O O O O O O O O O O O O Hf Hf O Hf Hf O O O Hf O O Hf O O O O O Hf O O O O O O Hf O O Hf O O O O Hf O Pb O O Pb O Pb O Pb O O Pb Pb Pb O Pb", "tags": "0000001010011001100101110011100000010111111100110101001010111010101111111112112222111122112121221122222111122212112212111111212121221221221122221111111111111111", "positions_angstrom": [[5.554, 1.892, 6.382], [6.562, 4.452, 5.874], [10.26, 9.547, 7.819], [0.335, 1.472, 8.938], [4.855, 10.169, 7.746], [3.696, 0.195, 5.406], [8.304, 2.62, 16.086], [0.95, 10.071, 5.492], [1.404, 8.725, 12.512], [6.982, 8.707, 7.847], [5.445, 3.518, 6.676], [3.36, 7.737, 13.935], [4.455, 0.871, 11.45], [2.313, 3.588, 6.31], [0.058, 5.784, 8.085], [3.522, 7.37, 9.825], [0.833, 7.069, 14.466], [0.138, 5.9, 6.47], [1.889, 1.726, 8.542], [4.414, 8.958, 14.212], [4.656, 7.613, 8.651], [2.039, 7.21, 9.174], [1.901, 7.368, 13.32], [8.1, 3.823, 9.662], [2.177, 0.62, 5.866], [10.296, 10.442, 9.148], [6.355, 3.534, 11.993], [1.985, 0.913, 12.103], [7.552, 1.093, 11.842], [8.821, 9.131, 5.789], [3.919, 3.954, 6.218], [5.776, 3.847, 8.266], [0.394, 7.495, 6.121], [2.238, 0.575, 7.474], [6.264, 9.827, 5.606], [4.755, 9.769, 11.31], [7.304, 8.705, 6.234], [3.122, 1.804, 11.346], [0.833, 6.143, 9.473], [8.122, 5.623, 12.139], [8.869, 10.413, 9.915], [3.128, 3.426, 11.741], [3.588, 8.723, 10.764], [2.686, 4.976, 11.317], [7.601, 5.665, 6.316], [6.919, 4.729, 9.07], [8.6, 10.392, 11.573], [5.131, 9.311, 12.798], [7.612, 5.646, 7.938], [3.787, 5.967, 10.618], [9.173, 5.46, 5.87], [10.048, 0.217, 12.293], [2.057, 3.175, 7.857], [10.387, 9.056, 6.277], [0.874, 9.817, 10.212], [5.102, 0.3, 6.262], [6.552, 5.156, 11.932], [5.566, 8.991, 8.612], [1.54, 4.799, 10.15], [0.996, 10.13, 11.814], [6.976, 2.262, 12.822], [7.103, 7.134, 5.779], [5.664, 5.943, 13.02], [1.957, 2.213, 5.443], [8.334, 3.739, 14.881], [1.336, 4.87, 5.96], [5.876, 9.522, 10.126], [6.29, 5.575, 10.331], [2.082, 5.928, 12.498], [10.254, 6.567, 10.569], [2.87, 1.739, 9.767], [6.015, 1.722, 13.948], [2.915, 5.327, 20.302], [8.713, 4.166, 20.486], [7.321, 7.04, 16.373], [1.322, 7.127, 23.062], [7.564, 9.708, 18.802], [9.489, 4.848, 14.976], [8.322, 5.761, 24.538], [10.072, 4.462, 24.167], [4.824, 1.878, 23.065], [4.824, 5.758, 24.534], [10.037, 5.832, 20.465], [5.012, 9.85, 20.353], [1.778, 2.452, 18.401], [6.752, 0.323, 20.16], [6.57, 9.711, 24.164], [6.575, 4.465, 24.165], [8.371, 2.926, 13.459], [2.905, 10.439, 16.794], [6.57, 8.238, 22.772], [2.713, 4.145, 18.545], [1.321, 1.876, 23.066], [2.513, 9.334, 20.0], [1.321, 8.567, 24.587], [8.32, 0.509, 24.541], [6.535, 8.808, 17.131], [6.488, 3.319, 20.298], [10.07, 9.712, 24.165], [3.073, 2.988, 22.78], [10.072, 2.988, 22.779], [8.319, 8.568, 24.584], [4.825, 3.318, 24.591], [4.587, 9.372, 17.566], [1.493, 1.707, 20.684], [4.879, 4.59, 20.569], [0.885, 4.243, 20.381], [4.818, 0.509, 24.537], [10.072, 8.238, 22.775], [3.072, 8.239, 22.775], [6.795, 4.862, 19.013], [8.321, 7.126, 23.06], [4.112, 8.289, 19.286], [8.262, 6.912, 20.916], [4.821, 7.126, 23.06], [3.073, 4.462, 24.167], [8.2, 1.706, 20.956], [1.323, 5.757, 24.535], [7.204, 10.448, 16.236], [6.397, 6.315, 20.297], [10.235, 2.237, 18.58], [10.105, 6.607, 18.642], [10.022, 2.653, 20.475], [1.317, 6.776, 20.939], [8.323, 3.319, 24.591], [3.675, 10.177, 14.967], [10.069, 5.709, 22.579], [3.261, 1.113, 18.582], [8.322, 1.876, 23.067], [4.276, 5.637, 15.991], [1.321, 3.316, 24.594], [3.064, 0.46, 22.58], [6.013, 7.554, 18.803], [3.072, 5.711, 22.58], [10.068, 0.46, 22.581], [3.324, 0.572, 20.523], [4.822, 8.566, 24.588], [6.569, 0.46, 22.58], [5.799, 6.182, 15.034], [4.604, 7.103, 20.941], [1.319, 0.508, 24.539], [6.574, 5.71, 22.577], [6.575, 2.989, 22.778], [3.07, 9.714, 24.165], [8.198, 8.911, 12.016], [8.515, 5.341, 17.422], [5.542, 8.285, 15.173], [1.739, 1.615, 16.624], [0.43, 8.774, 19.122], [3.032, 6.67, 18.818], [9.283, 0.761, 16.729], [6.54, 1.9, 18.958], [9.556, 4.002, 11.248], [6.9, 4.486, 15.138], [4.962, 1.86, 20.983], [9.156, 6.949, 14.073], [5.943, 1.899, 16.093], [2.262, 5.881, 16.738], [1.656, 9.078, 17.258], [8.227, 7.501, 10.298]]}, "structure_after_r2SCAN": {"cell_angstrom": [10.5, 10.5, 30.0], "elements": "O O O O O O O O O O Si O O Si O Si O Si Si Si O O Si O Si Si O O O O O O O O O Si Si Si Si O O O O Si Si Si Si O O O O O O Si O Si Si Si O Si Si O O O Si O O O O O O O Hf O O Hf O O O Hf Hf O Hf O Hf Hf Hf Hf O Hf O O Hf O O O Hf Hf Hf O O O O O O O O O O O O Hf Hf O Hf Hf O O O Hf O O Hf O O O O O Hf O O O O O O Hf O O Hf O O O O Hf O Pb O O Pb O Pb O Pb O O Pb Pb Pb O Pb", "tags": "0000001010011001100101110011100000010111111100110101001010111010101111111112112222111122112121221122222111122212112212111111212121221221221122221111111111111111", "positions_angstrom": [[5.554, 1.892, 6.382], [6.562, 4.452, 5.874], [10.26, 9.547, 7.819], [0.335, 1.472, 8.938], [4.855, 10.169, 7.746], [3.696, 0.195, 5.406], [8.347, 2.454, 15.998], [0.95, 10.071, 5.492], [1.373, 8.683, 12.515], [6.982, 8.707, 7.847], [5.445, 3.518, 6.676], [3.33, 7.645, 13.89], [4.45, 0.834, 11.467], [2.313, 3.588, 6.31], [0.058, 5.784, 8.085], [3.519, 7.356, 9.818], [0.803, 6.978, 14.446], [0.138, 5.9, 6.47], [1.889, 1.726, 8.542], [4.393, 8.842, 14.193], [4.656, 7.613, 8.651], [2.038, 7.197, 9.167], [1.86, 7.304, 13.301], [8.1, 3.814, 9.652], [2.177, 0.62, 5.866], [10.296, 10.442, 9.148], [6.344, 3.459, 11.979], [1.982, 0.868, 12.109], [7.536, 1.034, 11.782], [8.821, 9.131, 5.789], [3.919, 3.954, 6.218], [5.776, 3.847, 8.266], [0.394, 7.495, 6.121], [2.238, 0.575, 7.474], [6.264, 9.827, 5.606], [4.75, 9.732, 11.318], [7.304, 8.705, 6.234], [3.117, 1.765, 11.35], [0.837, 6.125, 9.469], [8.117, 5.551, 12.14], [8.869, 10.377, 9.903], [3.116, 3.393, 11.73], [3.573, 8.703, 10.766], [2.683, 4.942, 11.29], [7.601, 5.665, 6.316], [6.919, 4.729, 9.07], [8.597, 10.343, 11.554], [5.126, 9.242, 12.797], [7.612, 5.646, 7.938], [3.782, 5.946, 10.604], [9.173, 5.46, 5.87], [10.039, 0.18, 12.278], [2.057, 3.175, 7.857], [10.387, 9.056, 6.277], [0.875, 9.802, 10.204], [5.102, 0.3, 6.262], [6.553, 5.081, 11.926], [5.566, 8.991, 8.612], [1.549, 4.77, 10.113], [0.989, 10.091, 11.809], [6.982, 2.182, 12.788], [7.103, 7.134, 5.779], [5.64, 5.844, 13.007], [1.957, 2.213, 5.443], [8.355, 3.606, 14.825], [1.336, 4.87, 5.96], [5.87, 9.503, 10.132], [6.287, 5.546, 10.342], [2.05, 5.876, 12.465], [10.268, 6.536, 10.581], [2.864, 1.703, 9.773], [6.078, 1.608, 13.939], [2.886, 5.005, 20.235], [8.492, 3.567, 20.468], [7.267, 6.841, 16.359], [1.128, 6.559, 23.006], [7.287, 9.227, 18.902], [9.51, 4.715, 14.954], [8.128, 5.194, 24.482], [9.878, 3.894, 24.111], [4.631, 1.31, 23.009], [4.631, 5.191, 24.478], [9.862, 5.262, 20.383], [4.725, 9.321, 20.369], [1.593, 2.182, 18.436], [6.444, -0.121, 20.196], [6.376, 9.143, 24.108], [6.381, 3.898, 24.109], [8.399, 2.842, 13.38], [2.756, 10.272, 16.745], [6.377, 7.67, 22.716], [2.754, 3.75, 18.588], [1.127, 1.308, 23.011], [2.248, 8.88, 19.847], [1.127, 7.999, 24.532], [8.126, -0.059, 24.486], [6.412, 8.562, 17.147], [6.389, 2.878, 20.234], [9.876, 9.145, 24.109], [2.879, 2.42, 22.725], [9.878, 2.42, 22.723], [8.125, 8.0, 24.528], [4.632, 2.751, 24.536], [4.404, 9.089, 17.531], [1.253, 1.21, 20.754], [4.812, 4.151, 20.513], [0.532, 3.606, 19.929], [4.625, -0.059, 24.481], [9.878, 7.67, 22.719], [2.878, 7.672, 22.719], [6.696, 4.438, 18.931], [8.128, 6.558, 23.004], [3.918, 7.883, 19.143], [8.082, 6.344, 20.855], [4.627, 6.559, 23.005], [2.879, 3.894, 24.111], [7.98, 1.134, 20.916], [1.129, 5.19, 24.48], [7.218, 10.197, 16.341], [6.209, 5.869, 20.183], [10.069, 1.467, 18.509], [9.97, 6.256, 18.66], [9.783, 2.001, 20.37], [1.16, 6.102, 20.907], [8.129, 2.751, 24.536], [3.672, 10.063, 14.964], [9.876, 5.142, 22.524], [3.005, 0.784, 18.604], [8.128, 1.308, 23.011], [4.25, 5.417, 15.966], [1.128, 2.748, 24.539], [2.871, -0.107, 22.525], [5.78, 7.099, 18.686], [2.878, 5.143, 22.525], [9.874, -0.108, 22.526], [3.07, 0.078, 20.49], [4.628, 7.999, 24.532], [6.375, -0.107, 22.525], [5.759, 6.017, 15.013], [4.328, 6.58, 20.812], [1.125, -0.06, 24.483], [6.38, 5.143, 22.522], [6.381, 2.421, 22.722], [2.877, 9.146, 24.11], [8.2, 8.867, 12.01], [8.396, 5.087, 17.365], [5.499, 8.116, 15.143], [1.676, 1.522, 16.583], [0.163, 8.478, 18.934], [2.789, 6.306, 18.673], [9.406, 0.524, 16.379], [6.328, 1.449, 18.927], [9.572, 3.965, 11.22], [6.92, 4.356, 15.065], [4.76, 1.317, 20.933], [9.138, 6.83, 14.108], [6.008, 1.663, 16.116], [2.233, 5.294, 16.665], [1.369, 9.031, 17.083], [8.238, 7.456, 10.304]]}, "run_times": ["melt and quench of 2 cells with the learned potential PET-MAD, 64 runs (160 atoms): 1,930 to 5,071 s each on 4 vCPUs (AMD EPYC, Intel Xeon).", "r²SCAN relaxation, 128 runs (160 atoms): 90 to 915 s each on 16 vCPUs (AMD EPYC, Intel Xeon).", "HSE06 single point, 4 runs (160 atoms): 415 to 471 s each on 16 vCPUs (AMD EPYC)."]}